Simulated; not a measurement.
{"formula": "MgTiPd2Cu2Al2", "space_group": "P-4m2", "property": "plasma frequency and Fermi velocity", "method": {"name": "r²SCAN", "program": "The DFT code and BoltzTraP2 26.3.1", "known_error": "In our tests on 28 metals, its plasma frequencies missed the measured ones by 13% in the median and were mostly too high, most of all in the magnets Fe and FeSn, at 1.7 and 2.6 times the measured."}, "notes": ["BoltzTraP2 interpolated the bands from 432 irreducible k-points. The sums over the Fermi surface are at 300 K, without spin–orbit coupling. The plasma frequency is Drude's, unscreened. All electrons are taken to have one mean free path λ, which isn't calculated. Correlations that make electrons heavier are left out."], "structure": {"cell": {"a": 4.37, "c": 6.029}, "sites": [["Mg", "1a", 0, 0, 0], ["Ti", "1c", 0.5, 0.5, 0.5], ["Pd", "2g", 0, 0.5, 0.2654], ["Cu", "2g", 0, 0.5, 0.7444], ["Al", "1b", 0.5, 0.5, 0], ["Al", "1d", 0, 0, 0.5]], "relaxed_in": "r²SCAN", "starting_structure": "a calculated one from the Open Quantum Materials Database"}, "values": {"plasma_frequency_eV": 4.42, "rms_fermi_velocity_1e5_m_per_s": 5.33, "resistivity_times_mean_free_path_1e-16_ohm_m2": 14.4, "lowest_plasma_frequency_eV": 4.02, "highest_plasma_frequency_eV": 4.61, "resistivity_times_mean_free_path_along_best_axis_1e-16_ohm_m2": 13.7, "resistivity_times_mean_free_path_along_worst_axis_1e-16_ohm_m2": 16.0}, "ground_state": {"method": "r²SCAN", "program": "dft", "energy_above_hull_meV_per_atom": 56, "magnetic_order": "none"}, "notes_on_the_results": {"notes": ["The plasma frequency is 4.61 eV in the ab plane and 4.02 along c, with a root mean square of 4.42. On their own k-mesh, these sums have 0.38 states per eV and atom at the Fermi level.", "The resistivity times λ is 13.7 × 10⁻¹⁶ Ω m² in the ab plane and 16.0 along c, with a harmonic mean of 14.4."]}, "run_times": {"this_property": ["r²SCAN single point with band energies, 2 runs (8 atoms, 392 k-points): 19 s (bands at 75 k-points) and 22 s (bands at 180 k-points) on 4 vCPUs (AMD EPYC).", "r²SCAN single point with band energies, 3 runs (8 atoms, 392 k-points): from 12 s (bands at 432 k-points) to 16 s (bands at 320 k-points) on 16 vCPUs, summing to 43 s.", "BoltzTraP2, band interpolation and Boltzmann transport, 3 runs (8 atoms, 6 bands): from 6 s (180 irreducible k-points) to 10 s (432 irreducible k-points) on 4 vCPUs (AMD EPYC), summing to 23 s.", "Together these used 16 vCPU-minutes."]}}